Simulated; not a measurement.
{"formula": "BaSr2IrO5", "space_group": "Immm", "property": "refractive index and optical absorption", "method": {"name": "r²SCAN by independent particles, moved to HSE06's gap, without excitons, local fields, phonons or spin–orbit coupling", "program": "The DFT code (and the DFT code for the ground state's spin–orbit coupling)", "known_error": "We have no test on magnets, and in our tests on 54 other crystals with direct gaps over 1.2 eV, it missed the refractive index measured below the gap by 3% on average."}, "notes": ["Spin–orbit coupling, which is left out, may change the gap and this spectrum.", "The onsets share the error of HSE06's gap. In our one test on a magnet of a 4d or 5d metal HSE06's gap was about 2 eV wider than the measured one, and in 44 magnetic insulators of 3d metals it missed by 0.7 eV on average.", "The remaining notes are on the crystal's structure and ground state.", "The ground state's two gaps alone don't show whether spin–orbit coupling has inverted the bands.", "The magnetic orders were compared without spin–orbit coupling, which is strong on Ir, and can change which is lowest.", "r²SCAN can choose the wrong magnetic order, or give one to a crystal that really has none."], "caution": "Some of these results are doubtful; see the notes after them.", "structure": {"cell": {"a": 3.839, "b": 6.001, "c": 11.876}, "sites": [["Ba", "2a", 0, 0, 0], ["Sr", "4j", 0.5, 0, 0.2857], ["Ir", "2c", 0.5, 0.5, 0], ["O", "2d", 0.5, 0, 0.5], ["O", "8l", 0, 0.2355, 0.3722]], "relaxed_in": "r²SCAN", "starting_structure": "a calculated one, made by putting other elements into a structure from the Materials Project or the Crystallography Open Database and relaxing it with the learned potential PET-OMat"}, "values": {"refractive_index_at_long_wavelengths": 3.0, "electronic_permittivity": 10.5, "refractive_index_at_589_nm": 1.47, "refractive_index_at_589_nm_by_polarisation": {"along a": 0.2, "along b": 2.07, "along c": 2.15}, "birefringence_at_long_wavelengths": 2.605, "birefringence_at_589_nm": 1.952, "abbe_number": null, "onset_of_direct_absorption_at_1_per_μm_eV": 1.42, "onset_above_band_gap_eV": 0.09, "onset_of_direct_absorption_at_10_per_μm_eV": 1.45, "direct_absorption_at_589_nm_per_μm": null, "efficiency_of_an_ideal_solar_cell_0.5_μm_thick_by_direct_absorption_percent": 29.0}, "ground_state": {"method": "r²SCAN", "program": "The DFT code, and the DFT code for spin–orbit coupling, in r²SCAN's locally collinear form", "energy_above_hull_meV_per_atom": 6, "magnetic_order": "antiferromagnetic"}, "notes_on_the_results": {"notes": ["Every transition is moved up by 1.04 eV, which makes the least direct gap 1.35 eV, as in HSE06. That is also its band gap, to within 0.02 eV.", "The transition across r²SCAN's least direct gap is forbidden or nearly so: its Kane energy 2|p|²/m is under 0.01 eV. The first transition at that point whose mean Kane energy is 1 eV or more lies 0.15 eV higher.", "Some polarisation reaches 1 per μm at 1.41 eV, and at 1.53 eV all of them do, a spread of 0.12 eV. By axis, it is first reached at 1.41 eV along a, 1.44 eV along b and 1.53 eV along c.", "Up to 8 eV, the mean ε₂, smoothed by 0.1 eV, has peaks of 46 at 1.5 eV, 2.0 at 4.4 eV, 4.7 at 6.7 eV and 6.6 at 8.0 eV.", "Light of 589 nm lies above the direct gap, so the index there is the real part of a complex one, which we haven't tested and which can change fast with the wavelength. The mean index doesn't rise from 656 nm to 486, where it is 1.70 and 1.46, so it has no Abbe number.", "The mean indices, the absorption, its onsets and the efficiency are from n and k averaged over the three principal polarisations, whose permittivities are the eigenvalues of the complex tensor. The electronic permittivity is the mean of those eigenvalues in the static limit, and so needn't be the mean index squared. At 589 nm the three polarisations have indices of 0.20, 2.07 and 2.15, and coefficients 4πk/λ of 99, 0.49 and 0.17 per μm. Where the polarisations differ much, a real film or powder can be far from their mean, depending on its grains' size and orientation. For the first polarisation, ε₁ is negative, and a flat face would reflect 97% of the light, so the coefficient says how fast light dies away inside the crystal, and not how much of a beam is absorbed. No mean absorption is given at that wavelength, since at least one polarisation both absorbs and has a negative ε₁, with a reflectance of over 90%, so its coefficient is no fair measure of its absorption. Strong transitions at lower photon energies push at least one polarisation's ε₁ near or below zero there. Local fields and those transitions' lifetimes would move and weaken that resonance, so the values at this wavelength are only rough.", "Sunlight (AM1.5G) offers 35.1 mA/cm² above the band gap of 1.34 eV, of which a film 500 nm thick on a mirror, with no reflection at its front, absorbs 30.4. With only the radiative loss of a perfect absorber with that gap, a film's efficiency would be 29.0%. That is as uncertain as the absorption near the edge.", "At photon energies where a polarisation has a negative ε₁ and an ε₂ under 0.05, it reflects light and hardly absorbs it, so its k counts as zero in the absorption, the onsets and the efficiency. That holds for a uniform film, and for these smeared lines, which have no far tails. Lines with tails could absorb much of that light, and so could a film of very fine grains, unless all three ε₁ are negative. Counting that k would raise the efficiency from 29.0 to 31.0%. Part of the solar current comes from photon energies at which a polarisation has a negative ε₁, and a flat face would reflect over 90% of its light. Leaving those k out would lower the efficiency from 29.0 to 17.6%.", "The shift exceeds the gap that it corrects, so the strength of the absorption near the edge is uncertain. Where that absorption is strong, the index is uncertain too, even at long wavelengths. In a magnet one shift for all transitions is crude, and those within an ion's own shell, which colour many such crystals, are missing. Its magnetic order, with its orbitals, has less symmetry than the given structure, and so adds to any difference between polarisations. Domains, or warmth, would average that part out. If p, d or f levels of Ir form a band edge, spin–orbit coupling mixes them, which can brighten a weak or forbidden transition, though not one that parity forbids, and can shrink the spread between polarisations.", "HSE06 can hold up moments and open a false gap in a compound of a 4d or 5d metal that is really a metal, as many ruthenates and molybdates are.", "The remaining notes are on the crystal's structure and ground state.", "In its magnetic order, a distortion shifts atoms by up to 0.01 Å, which is averaged out in the structure that is given.", "Without a U, the gap in r²SCAN of a compound with moments on an open d shell can be several times too narrow.", "The two runs' gaps are 0.23 eV with the coupling and 0.31 eV without it. The gap with the coupling is given as it stands, so its difference from the ground state's own gap includes the change of PAW data. The run with the coupling was started afresh, and also from larger moments. The starts ended within 0.1 meV per atom of each other, and the first is given.", "With spin–orbit coupling, Ir's spin density can point many ways within each atom, and r²SCAN has no unique form for that. The run with it takes the locally collinear form, which follows the spin's direction at each point. The gap and Ir's spin can depend strongly on that choice, and on the code. The projected form, which is the DFT code's default and takes only the spin along one axis, tends to give narrower gaps, and the multicollinear form wider ones. None is known to be the most accurate."]}, "run_times": {"this_property": ["HSE06 single point with band energies (36 atoms, 18 k-points, bands at 14 k-points, spin-polarised): 2.0 min on 32 vCPUs (AMD EPYC).", "PBEsol+U single point, 6 runs (36 atoms, 8 k-points, spin-polarised): 21 to 34 s each on 4 vCPUs (AMD EPYC), summing to 2.5 min.", "PBEsol+U search for the lowest filling of the orbitals (36 atoms, 8 k-points, spin-polarised, light settings): 8.1 min on 4 vCPUs (AMD EPYC).", "HSE06 single point with band energies (36 atoms, 18 k-points, bands at 14 k-points, spin-polarised): 21 min on 32 vCPUs (AMD EPYC).", "r²SCAN single point with independent-particle optics (36 atoms, 80 k-points, 40-point k-mesh for the optics, 348 bands, k·p interpolation between the k-points, spin-polarised): 4.3 min on 16 vCPUs (AMD EPYC).", "r²SCAN single point with independent-particle optics (36 atoms, 80 k-points, 1 k-point for the optics, 122 empty bands, spin-polarised): 91 s on 16 vCPUs (AMD EPYC).", "Together these used 14 vCPU-hours."]}}